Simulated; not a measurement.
{"formula": "K3H2At3", "space_group": "P-1", "property": "refractive index and optical absorption", "method": {"name": "r²SCAN with spin–orbit coupling, by independent particles, with the shift that would give HSE06's gap without the coupling, and without excitons, local fields or phonons", "program": "dft", "known_error": "In our tests it missed 15 measured gaps of compounds of Tl, Pb or Bi by 0.4 eV on average, mostly too low, and eight refractive indices were 4% too high."}, "notes": ["Each transition is smeared by 0.1 eV, which limits how well an onset is placed.", "The onsets rest on HSE06's gap, which is too narrow in such halides, and leave out excitons, which lower a real edge and so take back part of that error. In our tests on five, that gap lay from 1.5 eV under the measured edge of absorption to 0.3 above it.", "The remaining notes are on the crystal's structure and ground state.", "The crystal's structure is within 0.1 Å of space group C2/m.", "Nearly all the compounds of At from which the hull is built are copies of like elements' compounds, so a missing competing phase is likelier than usual.", "Spin–orbit coupling, left out unless a result names it, is strong in At. In our r²SCAN tests it raised four astatides' formation energies by 0.2 eV per At atom, lowered KAtF₄'s by as much, and narrowed the astatides' gaps by up to 0.9 eV.", "The gap in r²SCAN+rVV10 is typically 20 to 30% too narrow, by our tests.", "With spin–orbit coupling a gap in r²SCAN+rVV10 is usually too narrow, so it needn't be nearer the real one than the gap without."], "values": {"refractive_index_at_long_wavelengths": 1.79, "electronic_permittivity": 3.2, "refractive_index_at_589_nm": 1.86, "refractive_index_at_589_nm_by_polarisation": {"at 17° from c": 1.84, "at 43° from b": 1.85, "at 50° from a": 1.88}, "birefringence_at_long_wavelengths": 0.036, "birefringence_at_589_nm": 0.04, "abbe_number": 15, "onset_of_direct_absorption_at_1_per_μm_eV": 3.49, "onset_above_band_gap_eV": 0.02, "onset_of_direct_absorption_at_10_per_μm_eV": 4.45, "direct_absorption_at_589_nm_per_μm": 0, "efficiency_of_an_ideal_solar_cell_0.5_μm_thick_by_direct_absorption_percent": 1.3}, "structure": {"cell": {"a": 5.056, "b": 5.06, "c": 12.381, "alpha": 82.04, "beta": 82.53, "gamma": 89.51}, "sites": [["K", "1a", 0, 0, 0], ["K", "2i", 0.4045, 0.3981, 0.2919], ["H", "2i", 0.4497, 0.4509, 0.5164], ["At", "1e", 0.5, 0.5, 0], ["At", "2i", 0.0918, 0.0983, 0.7016]], "relaxed_in": "r²SCAN+rVV10", "starting_structure": "a guess, made by putting other elements into another crystal's structure, with its cell estimated from like compounds, by learned potentials and a fit to DFT's volumes"}, "ground_state": {"method": "r²SCAN+rVV10", "program": "dft", "energy_above_hull_meV_per_atom": 36, "magnetic_order": "none"}, "notes_on_the_results": {"notes": ["Every transition is moved up by 0.30 eV, which without the coupling would make the least direct gap 4.31 eV, as in HSE06. The coupling narrows r²SCAN's least direct gap by 0.82 eV, to 3.18 eV, which the shift makes 3.48 eV. It narrows r²SCAN's band gap by 0.81 eV, and the same change turns the 4.28 eV in HSE06 into 3.48 eV.", "The polarisations' onsets lie close together: their spread, from where one reaches 1 per μm to where all do, is 0.06 eV.", "Up to 10 eV, the mean ε₂, smoothed by 0.1 eV, has peaks of 4.3 at 5.7 eV and 3.3 at 7.6 eV.", "Without the coupling, by the same functional and shift, absorption would reach 1 per μm at 4.31 eV, which is 0.03 eV above its band gap of 4.28 eV; the index at 589 nm would be 1.81; the Abbe number would be 20.3; a film's efficiency would be 0.0%."]}, "run_times": {"this_property": ["r²SCAN single point (8 atoms, 32 k-points): 16 s on 4 vCPUs (Intel Xeon).", "r²SCAN single point (8 atoms, 144 k-points): 12 s on 16 vCPUs (Intel Xeon).", "r²SCAN single point with band energies (8 atoms, 32 k-points, bands at 134 k-points): 18 s on 16 vCPUs (Intel Xeon).", "r²SCAN single point with band energies (8 atoms, 32 k-points, bands at 29 k-points): 21 s on 4 vCPUs (Intel Xeon).", "HSE06 single point with band energies (8 atoms, 18 k-points, bands at 6 k-points): 26 s on 16 vCPUs (Intel Xeon).", "r²SCAN+SOC single point with band energies (8 atoms, 32 k-points, with a search for the band edges over many further k-points): 5.0 min on 16 vCPUs (Intel Xeon).", "r²SCAN+SOC single point with independent-particle optics (8 atoms, 60 k-points, 480-point k-mesh for the optics, 106 empty bands): 35 min on 16 vCPUs (Intel Xeon).", "r²SCAN single point with independent-particle optics (8 atoms, 60 k-points, 480-point k-mesh for the optics, 53 empty bands): 4.5 min on 16 vCPUs (Intel Xeon).", "r²SCAN single point with independent-particle optics (8 atoms, 60 k-points, 53 empty bands, k·p interpolation between the k-points): 32 min on 4 vCPUs (Intel Xeon).", "Together these used 14 vCPU-hours."]}}